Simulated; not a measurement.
{"formula": "Sr3Pd2As4", "space_group": "C2/m", "property": "Bader charges", "method": {"name": "r²SCAN, with Bader's analysis of the density", "program": "our DFT code", "known_error": "In our tests on over 100 crystals, our DFT code's and VASP's mean charges of an element differed by 0.01 e in the median, and by about 0.3 e at most, in perchlorates, where our DFT code's match a calculation with all the electrons."}, "notes": ["Sites are numbered by element in the order of the structure's list, and are given only where an element's atoms differ by 0.05 e or more.", "A Bader charge is not an oxidation state: in a salt it's usually smaller, and in an alloy it also counts how the atoms share the space.", "Our own script averages the atoms' charges, and gives any maximum of the density on a bond between two like atoms of a non-metal or metalloid to those atoms.", "Electrons between the atoms, as in an electride, count as an atom's unless the density has a maximum there."], "values": {"mean_charges_e": {"Sr": 1.44, "Pd": -0.64, "As": -0.76}, "charges_of_unlike_sites_e": {"As1": -0.8, "As2": -0.72}, "mean_basin_volumes_Å3": {"Sr": 19.1, "Pd": 24.9, "As": 27.1}}, "structure": {"cell": {"a": 11.474, "b": 4.443, "c": 8.546, "beta": 98.69}, "sites": [["Sr", "2a", 0, 0, 0], ["Sr", "4i", 0.3368, 0, 0.3346], ["Pd", "4i", 0.3896, 0, 0.7185], ["As", "4i", 0.0572, 0, 0.3846], ["As", "4i", 0.2792, 0, 0.941]], "relaxed_in": "r²SCAN", "starting_structure": "a calculated one from the Alexandria database"}, "ground_state": {"method": "r²SCAN", "program": "our DFT code", "energy_above_hull_meV_per_atom": 7, "magnetic_order": "none"}, "run_times": {"this_property": ["Our DFT code, r²SCAN single point with Bader charges (9 atoms, 450 k-points): 16 s on 16 vCPUs (AMD EPYC)."]}}